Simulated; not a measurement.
{"formula": "Ca2SiS4", "space_group": "P2_1/m", "property": "electric field gradients and quadrupole couplings", "method": {"name": "r²SCAN", "program": "dft", "known_error": "In our tests on 74 crystals, 83 quadrupole couplings of various elements lay typically 10% from the measured ones, and within 25% four times in five, though small ones can be far off."}, "notes": ["The gradients are for atoms at rest. Vzz is the tensor's principal value of largest size. A coupling is the size of eQVzz/h, for the isotope's tabulated quadrupole moment Q (Stone, IAEA, INDC(NDS)-0833, 2021). A site's number counts its element's sites in the structure's order.", "The remaining notes are on the crystal's structure and ground state.", "The gap in r²SCAN is typically 20 to 30% too narrow, by our tests."], "caution": "Some of these results are doubtful; see the notes after them.", "values": {"sites": {"Ca1": {"Vzz_1e21_V_per_m2": -2.0, "asymmetry": 0.99, "isotope": "43Ca", "quadrupole_coupling_size_MHz": 1.98, "highest_NQR_line_MHz": 0.379}, "Ca2": {"Vzz_1e21_V_per_m2": -1.44, "asymmetry": 0.19, "isotope": "43Ca", "quadrupole_coupling_size_MHz": 1.42, "highest_NQR_line_MHz": 0.304}, "Si": {"Vzz_1e21_V_per_m2": -0.4, "asymmetry": 0.73}, "S1": {"Vzz_1e21_V_per_m2": 10.4, "asymmetry": 0.15, "Vzz_axis": "towards a neighbouring Si", "isotope": "33S", "quadrupole_coupling_size_MHz": 17.4, "highest_NQR_line_MHz": 8.72}, "S2": {"Vzz_1e21_V_per_m2": 10.7, "asymmetry": 0.13, "Vzz_axis": "towards a neighbouring Si", "isotope": "33S", "quadrupole_coupling_size_MHz": 17.9, "highest_NQR_line_MHz": 8.99}, "S3": {"Vzz_1e21_V_per_m2": 8.56, "asymmetry": 0.05, "Vzz_axis": "towards a neighbouring Si", "isotope": "33S", "quadrupole_coupling_size_MHz": 14.4, "highest_NQR_line_MHz": 7.19}}}, "structure": {"cell": {"a": 6.439, "b": 6.598, "c": 7.707, "beta": 107.58}, "sites": [["Ca", "2e", 0.2193, 0.25, 0.0523], ["Ca", "2e", 0.2545, 0.25, 0.5642], ["Si", "2e", 0.7631, 0.25, 0.1949], ["S", "2e", 0.5711, 0.25, 0.3737], ["S", "2e", 0.5851, 0.25, 0.917], ["S", "4f", 0.0145, 0.5029, 0.7451]], "relaxed_in": "r²SCAN", "starting_structure": "a calculated one from the Alexandria database"}, "ground_state": {"method": "r²SCAN", "program": "dft", "energy_above_hull_meV_per_atom": 49, "magnetic_order": "none"}, "notes_on_the_results": {"notes": ["By Löwdin's projections, S1's p orbital along the axis of Vzz holds 1.40 electrons, and the two across it 1.73 each on average; S2's p orbital along the axis of Vzz holds 1.39 electrons, and the two across it 1.72 each on average; S3's p orbital along the axis of Vzz holds 1.39 electrons, and the two across it 1.69 each on average. These counts move charge from anions to cations, so they compare only between sites with like neighbours, and to about 0.03 electron. In our tests such counts followed large changes of a gradient, but not always those of about 10%.", "Where the asymmetry is near 1, Vzz's sign and axis say little.", "The remaining notes are on the crystal's structure and ground state.", "The crystal lies 49 meV per atom above another structure of this formula, one from the Materials Project in space group Pnma."]}, "run_times": {"this_property": ["r²SCAN single point with electric field gradients (14 atoms, 120 k-points): 19 s on 4 vCPUs (Intel Xeon).", "r²SCAN single point (14 atoms, 120 k-points): 31 s on 4 vCPUs (Intel Xeon).", "Together these used 3.3 vCPU-minutes."]}}